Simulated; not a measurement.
{"step": "cyclo[CH(SiH3)CHCHCHCH]* → (Cp)* + SiH3*", "abbreviations": {"Cp": "cyclopentadienyl, C5H5"}, "face": "HfSi(210)", "about": "Part of a network of reactions for the thermal atomic layer deposition of HfSi on itself. The slab was cut from the crystal at rev-vdW-DF2's lattice (a = 6.878, b = 3.778, c = 5.234 Å), and is 6.0 Å thick, with its lowest 42% of atoms held and Si outermost. In rev-vdW-DF2 it had the lowest surface energy of 39 endings of 9 low-index faces that aren't polar, each in its smallest cell, at chemical potentials midway between those of the film's equilibria with its two neighbouring solids. In rev-vdW-DF2's tests of this slab with Cl, CO and an adatom, a finer k-mesh than the energies' moved an energy of adsorption by up to 0.004 eV (0.2%), a wider cell (where the site was the same) by 0.009 eV (0.5%), and more held layers by 0.07 eV (4.1%), where the percentages are of those energies' mean size.", "method": "Plane-wave PAW DFT in our DFT code. rev-vdW-DF2 made the structures and vibrations, from starts that learned potentials proposed, and r²SCAN+rVV10, optB88-vdW and RPBE are single points on those structures. optB88-vdW is close kin to rev-vdW-DF2, so their agreement shows little, and RPBE has no dispersion, so it binds large fragments too weakly. A star marks what is adsorbed. Each fragment is alone in its cell on a clean face, where a film that grows is crowded and rough. Energies are electronic, with no zero-point energy unless they say so. The slab is Hf24Si24, with its lowest 20 atoms held, in a cell of 1.07 nm² by 22.5 Å, with a dipole correction. Its k-mesh is 2×2 shifted for structures and 3×3 for energies, which are extrapolated from a Gaussian smearing of 0.2 eV. Each energy had a search for lower electronic states. rev-vdW-DF2's also tested for a magnet, and the other methods have spin only where it found one. Wavenumbers are with the slab held still, so by the reduced mass the stretch of a bond to one of its atoms is too low, by up to about half where that atom is much the lighter. Reactants and products are each at their lowest found, and apart, from runs that aren't among those timed here. For a metal complex that any cycle doses, a whole silane, H2, O2, O3 and N2O, that is only among the forms in which it lands from the gas. Free molecules and solids were relaxed in rev-vdW-DF2 too, in cells and meshes of their own, and each method has one cutoff for them and the slab. Atoms count as bonded within 1.22 times the sum of their covalent radii plus 0.1 Å, and hollows of different stacking aren't told apart.", "search": "The learned potential PET-MAD began 18 scans and 40 guesses with the bonds half made, and refined the lowest, which it also tried at 24 other places. Another learned potential climbed from 32 copies of the lowest tops. DFT tried 4 of the lowest paths, and a lower one may exist. Moves between sites and conformers are taken to be faster than the step. One calculator jumped between all these structures, which is the likely cause of any warning on its trajectory's energy.", "known_errors": ["Against 15 barriers of small molecules on Ru, Rh, Ir and NiAl, derived from measurements (three are those of functionals that match molecular beams, one of them RPBE), the mean absolute error was 0.41 eV (46% of the mean size) in rev-vdW-DF2, 0.50 (55%) in r²SCAN+rVV10, 0.35 (39%) in optB88-vdW and 0.16 (18%) in RPBE. On average rev-vdW-DF2 put the 7 from the gas 0.56 eV (77%) too low, the 5 splittings on the surface 0.29 eV (31%) too low and the 3 recombinations 0.28 eV (22%) too high. In rev-vdW-DF2, 29 differences between them of over 0.2 eV (0.87 on average) were 58% off, and 86% had the right sign. So rev-vdW-DF2 missed our pass mark (0.2 eV and 25%, with differences under 50% off and 85% right in sign). RPBE met it. Trends between faces are barely tested. No measured case had a halogen, a precursor or a large ligand, or was on Mo or a silicide.", "A random 162 steps were searched again on PET-MAD alone, about three times as hard and from another seed. In rev-vdW-DF2 its top was over 0.1 eV lower (about 14% of a typical barrier) in 24, and that much higher in 11. Only 10 of the lower ones were converged saddles that lead to the products, and those were at most 0.5 eV lower.", "As a test of the program alone, VASP made r²SCAN+rVV10 single points on the same structures for 1099 steps of smaller fragments without spin. Its barriers differed from our DFT code's by a mean 0.004 eV (0.6% of their mean size), and by at most 0.03."], "outcome": "The top is a saddle that was converged on DFT's forces, with a negative curvature along its mode. DFT relaxations from its two sides gave the structures before and after it. Those could stop at 0.05 eV/Å, so either may be a shelf and no true minimum.", "top_above_the_reactants_eV": {"rev-vdW-DF2": 0.43, "r²SCAN+rVV10": 0.45, "optB88-vdW": 0.43, "RPBE": 0.42, "range": "0.03 eV, 7% of their mean size (0.02 eV without RPBE)"}, "top_above_the_free_molecule_eV": {"rev-vdW-DF2": -1.51, "r²SCAN+rVV10": -1.63, "optB88-vdW": -1.45, "RPBE": -0.18, "range": "1.45 eV, 122% of their mean size (0.18 eV without RPBE)", "signs": "agree"}, "reaction_energy_eV": {"rev-vdW-DF2": -0.65, "r²SCAN+rVV10": -0.64, "optB88-vdW": -0.63, "RPBE": -0.63, "range": "0.02 eV, 3% of their mean size (0.02 eV without RPBE)", "signs": "agree"}, "rates": {"about": "By transition-state theory, at kT/h over the highest in free energy of the top and the two sides, with no tunnelling, diffusion or count of equivalent paths. Where two fragments meet, a constant is per site, and is to be multiplied by both coverages. The adsorbate's atoms vibrate harmonically on a rigid slab, with imaginary modes and those under 50 cm⁻¹ raised to that, which understates the entropy of what is loosely bound.", "°C": [200, 300, 400], "forward": {"rev-vdW-DF2_zero_point_change_to_the_top_eV": -0.05, "rev-vdW-DF2_prefactor_over_the_top_at_300_°C_per_s": "1.5e+13", "log10_rate_constant_per_s": {"rev-vdW-DF2": [9.0, 9.8, 10.4], "r²SCAN+rVV10": [8.9, 9.7, 10.2], "optB88-vdW": [9.1, 9.9, 10.4], "RPBE": [9.2, 9.9, 10.5], "range": [0.3, 0.2, 0.3], "range_without_RPBE": [0.2, 0.2, 0.2]}}, "backward": {"rev-vdW-DF2_zero_point_change_to_the_top_eV": -0.07, "rev-vdW-DF2_prefactor_over_the_top_at_300_°C_per_s": "9.9e+12", "log10_rate_constant_per_s": {"rev-vdW-DF2": [2.2, 4.1, 5.5], "r²SCAN+rVV10": [2.0, 4.0, 5.4], "optB88-vdW": [2.4, 4.3, 5.6], "RPBE": [2.5, 4.4, 5.7], "range": [0.5, 0.4, 0.3], "range_without_RPBE": [0.4, 0.3, 0.2]}}, "from_the_gas": {"about": "Of an ideal gas that is trapped at every collision, and then either leaves or takes this step, on 15 sites a nm².", "collisions_per_site_and_s_at_10_Pa": [8200.0, 7500.0, 6900.0], "log10_chance_per_collision": {"rev-vdW-DF2": [0.0, 0.0, 0.0], "r²SCAN+rVV10": [0.0, 0.0, 0.0], "optB88-vdW": [0.0, 0.0, 0.0], "RPBE": [-3.4, -3.7, -3.8], "range": [3.4, 3.7, 3.8], "range_without_RPBE": [0.0, 0.0, 0.0]}}}, "in_rev-vdW-DF2": {"apart": {"cyclo[CH(SiH3)CHCHCHCH]*": "Si to 2 Hf and 1 Si; H to 1 Hf (×2); C to 1 Hf", "(Cp)*": "C to 1 Hf (×5)", "SiH3*": "Si to 2 Hf and 1 Si; H to 1 Hf (×2)"}, "along_the_path": {"before": {"eV_against_the_top_on_the_structures_mesh": -0.42, "parting_Si1–C5_Å": 1.99, "bonded": "Si to 2 Hf and 1 Si; H to 1 Hf (×2); C to 1 Hf"}, "top": {"eV_against_the_top_on_the_structures_mesh": 0.0, "parting_Si1–C5_Å": 2.76, "bonded": "Si to 2 Hf and 1 Si; H to 1 Hf (×2); C to 1 Hf"}, "after": {"eV_against_the_top_on_the_structures_mesh": -0.88, "parting_Si1–C5_Å": 3.56, "bonded": "Si to 2 Hf and 1 Si; H to 1 Hf (×2); C to 1 Hf (×5)"}}, "at_the_top": {"bonds_to_the_slab_Å": {"Si1–Si(s)": [2.44], "Si1–Hf(s)": [2.68, 2.75], "H2–Hf(s)": [2.06], "H4–Hf(s)": [2.0], "C11–Hf(s)": [2.43]}, "own_bonds_Å": {"Si1–H2": 1.62, "Si1–H3": 1.49, "Si1–H4": 1.61, "C5–C7": 1.43, "C7–C9": 1.39, "C9–C11": 1.44, "C5–C13": 1.42, "C11–C13": 1.43}, "bader_charge_e": -0.84, "bader_charges_e": {"Si1": 1.57, "C5": -0.13, "C7": -0.05, "C9": -0.06, "C11": -0.3, "C13": -0.12}, "work_function_eV": {"clean": 4.4, "with_it": 4.49}, "d_band_centre_of_the_bonded_atoms_when_clean_eV": 1.4, "largest_move_of_a_slab_atom_Å": 0.27, "wavenumbers_cm-1": "122i 63 76 102 134 157 215 239 283 402 471 585 595 613 643 706 716 739 796 818 833 868 986 987 1032 1051 1106 1194 1226 1321 1326 1336 1397 1423 1429 1463 2177 3028 3098 3115 3120 3136", "structure_Å": "Si1 0.00 0.00 1.50; H2 -0.90 -1.34 1.58; H3 0.67 -0.01 2.82; H4 -0.18 1.57 1.16; C5 -2.12 0.90 3.03; H6 -1.99 -0.12 3.40; C7 -1.35 2.04 3.40; H8 -0.40 2.02 3.95; C9 -1.98 3.18 2.91; H10 -1.64 4.21 3.02; C11 -3.19 2.78 2.25; H12 -4.06 3.43 2.12; C13 -3.27 1.35 2.34; H14 -4.14 0.74 2.12; Hf(s) 0.01 1.35 -0.82; Hf(s) -0.62 -1.91 -0.39; Si(s) 1.76 -0.68 -0.06; Hf(s) -3.00 2.71 -0.17"}}, "run_times": ["a search for a fragment's poses with the learned potential PET-MAD (62 atoms): 859 s on 16 vCPUs (AMD EPYC).", "a search for a step's saddles with the learned potential PET-MAD (62 atoms): 533 s on 16 vCPUs (Intel Xeon).", "rev-vdW-DF2 search for a saddle and its ends in our DFT code, with the learned potential PET-MAD choosing the steps, 2 runs (62 atoms): 519 to 1,835 s each on 16 vCPUs (Intel Xeon).", "rev-vdW-DF2 relaxation of a slab in our DFT code (48 atoms): 69 s on 16 vCPUs (Intel Xeon).", "rev-vdW-DF2 single point on a slab in our DFT code, with a search for lower electronic states, 3 runs (48 to 62 atoms): 25 to 248 s each on 16 vCPUs (AMD EPYC, Intel Xeon).", "r²SCAN+rVV10 single point on a slab in our DFT code, with a search for lower electronic states, 2 runs (48 to 62 atoms): 90 to 99 s each on 16 vCPUs (AMD EPYC).", "optB88-vdW single point on a slab in our DFT code, with a search for lower electronic states, 2 runs (48 to 62 atoms): 35 to 50 s each on 16 vCPUs (AMD EPYC).", "RPBE single point on a slab in our DFT code, with a search for lower electronic states, 2 runs (48 to 62 atoms): 24 to 62 s each on 16 vCPUs (AMD EPYC, Intel Xeon).", "searches for saddles and their ends with a learned potential, and not DFT (62 atoms): 17 s on one shared H100.", "rev-vdW-DF2 force constants of an adsorbate by finite differences in our DFT code, 3 runs (62 atoms): 268 to 433 s each on 16 vCPUs (AMD EPYC)."]}